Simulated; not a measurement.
{"formula": "Hf2Ni2InSb", "space_group": "I-42d", "property": "electronic permittivity and Born charges", "method": {"name": "HSE06 perturbation theory, with the ions held, on the structure from r²SCAN", "program": "dft", "known_error": "In our tests of HSE06 on 19 crystals without moments, the electronic permittivity was typically 2% from the measured one, and at worst 35% too low."}, "notes": ["The structure's stability wasn't tested in HSE06.", "The values leave out spin–orbit coupling.", "The remaining notes are on the crystal's structure and ground state.", "In an intermetallic compound, boride, carbide or silicide of a transition metal, the gap in r²SCAN can be too wide as well as too narrow."], "caution": "Some of these results are doubtful; see the notes after them.", "structure": {"cell": {"a": 6.07, "c": 12.166}, "sites": [["Hf", "8c", 0, 0, 0.2454], ["Ni", "8d", 0.2603, 0.25, 0.125], ["In", "4a", 0, 0, 0], ["Sb", "4b", 0, 0, 0.5]], "relaxed_in": "r²SCAN", "starting_structure": "a calculated one from the Open Quantum Materials Database"}, "values": {"electronic_permittivity": null, "refractive_index": null, "principal_refractive_indices": null, "birefringence": null, "reflectance_below_the_gap": null, "electronic_polarisability_Å3_per_formula_unit": null, "electronic_permittivity_tensor": null, "born_charges_e": null}, "ground_state": {"method": "r²SCAN", "program": "dft", "energy_above_hull_meV_per_atom": 0, "magnetic_order": "none"}, "notes_on_the_results": {"notes": ["The numbers that follow are only as calculated, and are too unsure to count as results. The response to a field didn't converge with the k-points of our usual mesh, and no finer one was run.", "Electronic permittivity ε∞, with the ions held: 17.56 in the plane of a and b and 17.56 along c, with a mean of 17.56. Well below the gap and above the vibrations, the mean gives a refractive index of 4.191, and the birefringence is 0.000.", "Born charges in e, as means over directions: Hf +2.92 (principal values +2.57, +2.90 and +3.30), Ni −3.50, In +0.36, Sb +0.80.", "Where the gap without exact exchange is narrow or closed, as it is here, HSE06's electronic permittivity can be far off."]}, "run_times": {"this_property": ["HSE06 single point (12 atoms, 32 k-points): 39 s on 16 vCPUs (Intel Xeon).", "HSE06 DFPT permittivity and Born charges with their ground state (12 atoms, 32 k-points): 37 min on 16 vCPUs (Intel Xeon).", "Together these used 10 vCPU-hours."]}}